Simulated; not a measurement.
{"formula": "Y6AuS5", "space_group": "C2/m", "property": "orbital make-up of the electronic states", "method": {"name": "r²SCAN, with Löwdin's projections of the states", "program": "our DFT code", "known_error": "In our tests on 61 crystals, our DFT code and VASP agreed within 0.05 eV on a centre and 1 point on a share nine times in ten, but another choice of orbitals often changes a share by 10 to 60% of itself, and typically moves a centre by 0.1 eV, or by 0.3 for an early metal's d and 0.7 for a metal's p."}, "notes": ["Our DFT code projects the states on free atoms' orbitals, made orthogonal by Löwdin's method, and our own script averages over energy, so counts and shares are approximate.", "A shell's centre is the mean energy of the middle 80% of its filled states, over all its element's atoms, and its marks are the means around their 10% and 90% points. Its count includes its share of the bonds, so a formally empty shell has one too.", "Energies are from the Fermi level, and states are counted down to −12 eV, or −17 for Y 4d and S 3p. A shell may have gaps between its marks, so its centre is a mean and needn't be a level. Weight in a distant band can pull a mark far out, and the centre too.", "Densities of states are of both spins, and are converged to about 5%, except beside narrow peaks and in dips. Those at the Fermi level are averaged over about 0.1 eV, so beside a steep edge they take in its tail.", "The rest of the states lies in shells that aren't named, such as most elements' outer s, or in no orbital, as between the atoms. Most metals' empty p shells aren't projected on, so their neighbours' counts and shares take in part of that weight.", "The d shell of Y is wide enough to take in part of the neighbours' states, so its weight in the filled states and at the Fermi level can be too high.", "These states are calculated without spin–orbit coupling, which would split Au 5d."], "values": {"filled_shells": {"Y 4d": {"electrons_per_atom": 2.2, "centre_eV": null, "lower_mark_eV": null, "upper_mark_eV": -0.4}, "Au 5d": {"electrons_per_atom": 9.5, "centre_eV": -5.51, "lower_mark_eV": -5.9, "upper_mark_eV": -4.7}, "S 3p": {"electrons_per_atom": 4.7, "centre_eV": -5.24, "lower_mark_eV": -6.4, "upper_mark_eV": -4.4}}, "states_at_the_fermi_level_per_eV_per_atom": 0.36, "mean_states_per_eV_per_atom_in_ranges_from_the_fermi_level": {"−1.5 to 0 eV": 0.39, "−0.3 to 0 eV": 0.33, "0 to 0.3 eV": 0.35, "0 to 1.5 eV": 0.49}, "shares_at_the_fermi_level_percent": {"Y 4d": 76, "S 3p": 8, "Au 5d": 1, "the rest": 15}, "states_at_the_fermi_level_per_eV_per_atom_of_its_element": {"Y 4d": 0.55, "Au 5d": 0.046, "S 3p": 0.067}}, "structure": {"cell": {"a": 6.866, "b": 11.893, "c": 6.857, "beta": 109.41}, "sites": [["Y", "4i", 0.2534, 0, 0.7479], ["Y", "8j", 0.2484, 0.3311, 0.7494], ["Au", "2a", 0, 0, 0], ["S", "2d", 0, 0.5, 0.5], ["S", "4g", 0, 0.3343, 0], ["S", "4h", 0, 0.1683, 0.5]], "relaxed_in": "r²SCAN", "starting_structure": "a calculated one from the Alexandria database"}, "ground_state": {"method": "r²SCAN", "program": "our DFT code", "energy_above_hull_meV_per_atom": 0, "magnetic_order": "none"}, "notes_on_the_results": {"notes": ["Part of Y 4d lies far down, among the s bands, which pull its lower mark down to −9.9 eV, and can pull its centre too, which comes out at −3.47 eV, so neither is given as a value.", "Within 1.5 eV of the Fermi level the density of states, per eV and atom and averaged over about 0.1 eV, is highest (0.65) at −0.55 eV. It stays above half of that from −1.23 to −0.38 eV. Unaveraged, it is under 0.002, as in a gap or a very light band, from about −4.07 to −1.37 eV."]}, "run_times": {"this_property": ["Our DFT code, r²SCAN single point with density of states (12 atoms, 6×6×6 k-mesh, 1,440-point k-mesh for the density of states): 27 s on 16 vCPUs (AMD EPYC)."]}}